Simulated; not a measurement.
{"series": "CH3CCH2* → CH2CCH2* + H*, on the clean faces of conductors", "what_changes": "the face", "about": "These values are gathered from the members' own records, and the series may have further members that aren't given here. A pair of members is compared in the methods that have both. The methods disagree on it if two put it in opposite orders, each by more than any stated margin, and it's otherwise too close to tell if one is within that margin. Signs are counted likewise. A percentage is null where the mean size is within the margin. Agreement between methods doesn't show that they're right.", "quantities": [{"quantity": "the reaction's energy, in eV", "methods_and_checks": ["Plane-wave PAW DFT. rev-vdW-DF2 made the structures and vibrations, from starts that learned potentials proposed, and r²SCAN+rVV10, optB88-vdW and RPBE are single points on those structures. optB88-vdW is close kin to rev-vdW-DF2, so their agreement shows little, and RPBE has no dispersion, so it binds large fragments too weakly. A star marks what is adsorbed. Each fragment is alone in its cell on a clean face, where a film that grows is crowded and rough. Energies are electronic, with no zero-point energy unless they say so. Against 9 binding energies of H, O and small molecules on Ru, Rh and Ir, derived from measurements, the mean absolute error was 0.33 eV (29% of the mean size) in rev-vdW-DF2, 0.49 (43%) in r²SCAN+rVV10, 0.33 (29%) in optB88-vdW and 0.29 (25%) in RPBE. In rev-vdW-DF2, all of them were too strong. RPBE's error is mostly that of NH₃ and two alkanes, which it binds too weakly or not at all. In rev-vdW-DF2, 7 differences between them of over 0.2 eV (0.61 on average) were 25% off, and 100% had the right sign. So rev-vdW-DF2 missed our pass mark (0.2 eV and 25%, with differences under 50% off and 85% right in sign). Trends between faces are barely tested. No measured case had a halogen, a precursor or a large ligand, or was on Mo or a compound."], "members": [{"member": "Co(0001)", "note": "CH2CCH2* had the program's warning on its electronic state: unconfirmed state.", "rev-vdW-DF2": 0.05, "r²SCAN+rVV10": 0.05, "optB88-vdW": 0.09, "RPBE": 0.21}, {"member": "Cu(111)", "rev-vdW-DF2": 0.46, "r²SCAN+rVV10": 0.34, "optB88-vdW": 0.52, "RPBE": 0.62}, {"member": "HfN(100)", "rev-vdW-DF2": -0.08, "r²SCAN+rVV10": -0.39, "optB88-vdW": -0.22, "RPBE": -0.12}, {"member": "IrAl(110)", "rev-vdW-DF2": -0.03, "r²SCAN+rVV10": -0.04, "optB88-vdW": -0.07, "RPBE": 0.17}, {"member": "NiAl(100)", "rev-vdW-DF2": -0.41, "r²SCAN+rVV10": -0.47, "optB88-vdW": -0.46, "RPBE": -0.32}, {"member": "NiSi(111)", "rev-vdW-DF2": 0.27, "r²SCAN+rVV10": 0.19, "optB88-vdW": 0.26, "RPBE": 0.36}, {"member": "NiSi₂(111)", "rev-vdW-DF2": 0.0, "r²SCAN+rVV10": -0.15, "optB88-vdW": 0.07, "RPBE": 0.25}, {"member": "RhAl(110)", "rev-vdW-DF2": -0.11, "r²SCAN+rVV10": -0.13, "optB88-vdW": -0.12, "RPBE": 0.09}, {"member": "RuAl(100)", "rev-vdW-DF2": 0.11, "r²SCAN+rVV10": 0.31, "optB88-vdW": 0.07, "RPBE": 0.22}, {"member": "tetragonal MoSi₂(110)", "rev-vdW-DF2": 0.03, "r²SCAN+rVV10": 0.09, "optB88-vdW": 0.0, "RPBE": 0.08}, {"member": "tetragonal WSi₂(112)", "rev-vdW-DF2": 0.01, "r²SCAN+rVV10": -0.07, "optB88-vdW": 0.08, "RPBE": 0.2}, {"member": "β-Mo₂N(001)", "rev-vdW-DF2": -0.42, "r²SCAN+rVV10": -0.42, "optB88-vdW": -0.38, "RPBE": -0.33}, {"member": "δ-Ni₂Si(100)", "rev-vdW-DF2": 0.36, "r²SCAN+rVV10": 0.37, "optB88-vdW": 0.49, "RPBE": 0.43}, {"member": "ε-TaN(10-11)", "rev-vdW-DF2": -0.84, "r²SCAN+rVV10": -0.88, "optB88-vdW": -0.86, "RPBE": -0.78}, {"member": "η₂-CuAl(001)", "rev-vdW-DF2": -0.35, "r²SCAN+rVV10": -0.28, "optB88-vdW": -0.45, "RPBE": -0.25}, {"member": "θ-CuAl₂(001)", "rev-vdW-DF2": 0.5, "r²SCAN+rVV10": 0.46, "optB88-vdW": 0.45, "RPBE": 0.53}], "agreement": {"margin": 0.05, "all methods but RPBE": {"on_each_member's_sign": {"agree": 11, "disagree": 2, "too_close_to_tell": 3}, "on_each_pair's_order": {"agree": 95, "disagree": 7, "too_close_to_tell": 18}}, "all methods": {"on_each_member's_sign": {"agree": 10, "disagree": 4, "too_close_to_tell": 2}, "on_each_pair's_order": {"agree": 91, "disagree": 8, "too_close_to_tell": 21}}, "r²SCAN+rVV10 against rev-vdW-DF2": {"on_each_member's_sign": {"agree": 11, "disagree": 0, "too_close_to_tell": 5}, "on_each_pair's_order": {"agree": 102, "disagree": 2, "too_close_to_tell": 16}, "mean_difference": -0.0356, "mean_absolute_difference_as_percent_of_the_mean_size": 31.0, "mean_absolute_difference_in_changes_between_members_as_percent_of_their_mean_size": 29.7}, "optB88-vdW against rev-vdW-DF2": {"on_each_member's_sign": {"agree": 11, "disagree": 0, "too_close_to_tell": 5}, "on_each_pair's_order": {"agree": 100, "disagree": 1, "too_close_to_tell": 19}, "mean_difference": -0.005, "mean_absolute_difference_as_percent_of_the_mean_size": 22.3, "mean_absolute_difference_in_changes_between_members_as_percent_of_their_mean_size": 20.0}, "RPBE against rev-vdW-DF2": {"on_each_member's_sign": {"agree": 10, "disagree": 1, "too_close_to_tell": 5}, "on_each_pair's_order": {"agree": 101, "disagree": 1, "too_close_to_tell": 18}, "mean_difference": 0.113, "mean_absolute_difference_as_percent_of_the_mean_size": 46.9, "mean_absolute_difference_in_changes_between_members_as_percent_of_their_mean_size": 21.7}}}, {"quantity": "the barrier, as the rise from the reactants to the highest of them, the top and the products, in eV", "methods_and_checks": ["Plane-wave PAW DFT. rev-vdW-DF2 made the structures and vibrations, from starts that learned potentials proposed, and r²SCAN+rVV10, optB88-vdW and RPBE are single points on those structures. optB88-vdW is close kin to rev-vdW-DF2, so their agreement shows little, and RPBE has no dispersion, so it binds large fragments too weakly. A star marks what is adsorbed. Each fragment is alone in its cell on a clean face, where a film that grows is crowded and rough. Energies are electronic, with no zero-point energy unless they say so. Against 15 barriers of small molecules on Ru, Rh, Ir and NiAl, derived from measurements (three are those of functionals that match molecular beams, one of them RPBE), the mean absolute error was 0.41 eV (46% of the mean size) in rev-vdW-DF2, 0.50 (55%) in r²SCAN+rVV10, 0.35 (39%) in optB88-vdW and 0.16 (18%) in RPBE. On average rev-vdW-DF2 put the 7 from the gas 0.56 eV (77%) too low, the 5 splittings on the surface 0.29 eV (31%) too low and the 3 recombinations 0.28 eV (22%) too high. In rev-vdW-DF2, 29 differences between them of over 0.2 eV (0.87 on average) were 58% off, and 86% had the right sign. So rev-vdW-DF2 missed our pass mark (0.2 eV and 25%, with differences under 50% off and 85% right in sign). RPBE met it. Trends between faces are barely tested. No measured case had a halogen, a precursor or a large ligand, or was on Mo or a silicide."], "members": [{"member": "Co(0001)", "note": "CH2CCH2* had the program's warning on its electronic state: unconfirmed state.", "rev-vdW-DF2": 0.54, "r²SCAN+rVV10": 0.6, "optB88-vdW": 0.61, "RPBE": 0.71}, {"member": "Cu(111)", "rev-vdW-DF2": 0.99, "r²SCAN+rVV10": 0.95, "optB88-vdW": 1.08, "RPBE": 1.15}, {"member": "HfN(100)", "rev-vdW-DF2": 0.89, "r²SCAN+rVV10": 0.77, "optB88-vdW": 0.85, "RPBE": 1.0}, {"member": "IrAl(110)", "rev-vdW-DF2": 0.71, "r²SCAN+rVV10": 0.69, "optB88-vdW": 0.71, "RPBE": 0.89}, {"member": "NiAl(100)", "rev-vdW-DF2": 0.96, "r²SCAN+rVV10": 1.0, "optB88-vdW": 1.0, "RPBE": 1.04}, {"member": "NiSi(111)", "rev-vdW-DF2": 1.58, "r²SCAN+rVV10": 1.67, "optB88-vdW": 1.59, "RPBE": 1.64}, {"member": "NiSi₂(111)", "rev-vdW-DF2": 0.97, "r²SCAN+rVV10": 1.01, "optB88-vdW": 1.02, "RPBE": 1.17}, {"member": "RhAl(110)", "rev-vdW-DF2": 0.44, "r²SCAN+rVV10": 0.41, "optB88-vdW": 0.44, "RPBE": 0.61}, {"member": "RuAl(100)", "rev-vdW-DF2": 1.25, "r²SCAN+rVV10": 1.48, "optB88-vdW": 1.24, "RPBE": 1.39}, {"member": "tetragonal MoSi₂(110)", "rev-vdW-DF2": 0.25, "r²SCAN+rVV10": 0.28, "optB88-vdW": 0.27, "RPBE": 0.29}, {"member": "tetragonal WSi₂(112)", "rev-vdW-DF2": 1.14, "r²SCAN+rVV10": 1.19, "optB88-vdW": 1.26, "RPBE": 1.53}, {"member": "β-Mo₂N(001)", "rev-vdW-DF2": 0.25, "r²SCAN+rVV10": 0.27, "optB88-vdW": 0.26, "RPBE": 0.28}, {"member": "δ-Ni₂Si(100)", "rev-vdW-DF2": 0.87, "r²SCAN+rVV10": 0.88, "optB88-vdW": 0.94, "RPBE": 0.98}, {"member": "ε-TaN(10-11)", "rev-vdW-DF2": 0.38, "r²SCAN+rVV10": 0.39, "optB88-vdW": 0.37, "RPBE": 0.37}, {"member": "η₂-CuAl(001)", "rev-vdW-DF2": 0.73, "r²SCAN+rVV10": 0.78, "optB88-vdW": 0.75, "RPBE": 0.84}, {"member": "θ-CuAl₂(001)", "rev-vdW-DF2": 1.5, "r²SCAN+rVV10": 1.53, "optB88-vdW": 1.52, "RPBE": 1.57}], "agreement": {"margin": 0.05, "all methods but RPBE": {"on_each_member's_sign": {"agree": 16, "disagree": 0}, "on_each_pair's_order": {"agree": 110, "disagree": 1, "too_close_to_tell": 9}}, "all methods": {"on_each_member's_sign": {"agree": 16, "disagree": 0}, "on_each_pair's_order": {"agree": 108, "disagree": 2, "too_close_to_tell": 10}}, "r²SCAN+rVV10 against rev-vdW-DF2": {"on_each_member's_sign": {"agree": 16, "disagree": 0}, "on_each_pair's_order": {"agree": 111, "disagree": 0, "too_close_to_tell": 9}, "mean_difference": 0.0281, "mean_absolute_difference_as_percent_of_the_mean_size": 6.5, "mean_absolute_difference_in_changes_between_members_as_percent_of_their_mean_size": 15.8}, "optB88-vdW against rev-vdW-DF2": {"on_each_member's_sign": {"agree": 16, "disagree": 0}, "on_each_pair's_order": {"agree": 113, "disagree": 0, "too_close_to_tell": 7}, "mean_difference": 0.0288, "mean_absolute_difference_as_percent_of_the_mean_size": 4.3, "mean_absolute_difference_in_changes_between_members_as_percent_of_their_mean_size": 10.0}, "RPBE against rev-vdW-DF2": {"on_each_member's_sign": {"agree": 16, "disagree": 0}, "on_each_pair's_order": {"agree": 111, "disagree": 1, "too_close_to_tell": 8}, "mean_difference": 0.126, "mean_absolute_difference_as_percent_of_the_mean_size": 15.1, "mean_absolute_difference_in_changes_between_members_as_percent_of_their_mean_size": 20.8}}}]}